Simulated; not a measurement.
{"formula": "Y5Si3", "space_group": "P6_3/mcm", "property": "electron–phonon coupling and superconductivity", "method": {"name": "Harmonic phonons and their coupling to the electrons by linear response in r²SCAN, without spin–orbit coupling, and then the isotropic Eliashberg equations, with an assumed μ* of 0.13, the conventional value (arXiv:cond-mat/9604124), which we take at the phonons' root mean square energy", "program": "dft", "known_error": "In our tests on 39 superconductors it gave 0.3 to 5.5 times the measured transition temperature, and typically 1.3 times, on 20 its λ was typically 1.5 times the value inferred from experiment, and a few metals that hardly superconduct, or don't, got transitions of up to 12 K."}, "notes": ["The mesh of phonons stands for a supercell 13 Å wide. The electrons' smearing of 0.4 eV, with which the phonons were calculated, can hide a weak charge-density wave. For the sums over the Fermi surface, the phonons and their coupling were interpolated onto a much denser mesh.", "A transition temperature of zero means that none was found down to 0.1 K."], "caution": "Some of these results are doubtful; see the notes after them.", "values": {"electron_phonon_coupling_lambda": 0.3, "lambda_by_the_element_that_moves": {"Y": 0.22, "Si": 0.08}, "three_lowest_branches_share_of_lambda_percent": 26, "most_strongly_coupled_share_of_the_zone_that_gives_half_of_lambda_percent": 41, "superconducting_temperature_K": 0.0, "superconducting_temperature_at_other_mu_star_K": {"0.10": 0, "0.16": 0}, "superconducting_temperature_anisotropic_K": 0.0, "sommerfeld_coefficient_with_phonon_enhancement_mJ_per_K2_per_mol_of_formula_units": 13, "states_of_both_spins_at_fermi_level_per_eV_per_atom": 0.52, "plasma_energy_eV": 1.7, "root_mean_square_fermi_speed_1e6_m_per_s": 0.23, "coupling_weighted_logarithmic_mean_phonon_energy_meV": 13, "coupling_weighted_root_mean_square_phonon_energy_meV": 19, "lambda_times_mean_square_phonon_energy_meV2": 110, "phonon_energy_below_which_half_of_lambda_lies_meV": 14, "highest_phonon_energy_meV": 36}, "measured": ["Measured: Sommerfeld coefficient 2.77 mJ/(K²·mol of atoms) (low-temperature specific heat)."], "structure": {"cell": {"a": 8.455, "c": 6.399}, "sites": [["Y", "4d", "1/3", "2/3", 0], ["Y", "6g", 0.2436, 0, 0.25], ["Si", "6g", 0.6062, 0, 0.25]], "relaxed_in": "r²SCAN", "starting_structure": "a calculated one from the Materials Project"}, "ground_state": {"method": "r²SCAN", "program": "dft", "energy_above_hull_meV_per_atom": 0, "magnetic_order": "none"}, "notes_on_the_results": {"notes": ["With an eighth of the points on the mesh for the Fermi surface, λ comes out 2% lower. The full mesh's density of states is within 3% of the converged one. The phonons' own mesh wasn't refined.", "The remaining notes are on the crystal's structure and ground state.", "Learned potentials relaxed some other structures of this formula and put them higher, and DFT didn't calculate them, so one may still be lower."]}, "run_times": {"this_property": ["r²SCAN single point, 2 runs (16 atoms): 13 s (36 k-points) and 35 s (288 k-points) on 4 vCPUs (AMD EPYC).", "r²SCAN relaxation (16 atoms, 150 k-points, 2 steps): 11 s on 16 vCPUs (AMD EPYC).", "r²SCAN DFPT electron–phonon coupling with its ground state, Boltzmann resistivity and Eliashberg equations (16 atoms, 6×6×6 k-mesh, 2×2×2 q-mesh, 14×14×14 fine k- and q-mesh): 3.2 h on 60 vCPUs (Intel Xeon).", "Together these used 190 vCPU-hours."]}}